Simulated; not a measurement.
{"pair": "Ru–Pt", "atomic_numbers": [44, 78], "series": ["Short-range repulsion between Ru and another atom", "Short-range repulsion between Pt and another atom"], "about": "The energy of two neutral atoms as they're pushed together, over that of the separate atoms in the same method. It sets how an ion scatters and slows in plasma etching, sputtering and implantation. Each value is that of the lowest electronic state found with the nuclei at rest. A real collision can be too fast to stay in that state, and can eject electrons, and in a solid the neighbours change the last few eV.", "method": "All-electron calculations in PySCF, spin-unrestricted, with scalar relativity (spin-free X2C), Gaussian nuclei, density fitting and no spin–orbit coupling. The basis is Dyall's uncontracted all-electron triple-zeta one, to which we added even-tempered diffuse functions, and d and f functions in its gaps. It has no counterpoise correction. Of the functionals, r²SCAN is the main one, and only ωB97M-V has a term for dispersion.", "search": "At each distance r²SCAN searched the spins and the numbers of filled σ, π, δ and φ orbitals, in the like double-zeta basis, with real orbitals and the symmetry C2v. It moved one electron at a time, tried the neighbouring distances' configurations and orbitals, and tried opposite spins on the two atoms. The other methods ranked up to twelve of its configurations within 2 eV of its lowest, in that basis. Its own lowest few and each of theirs were then run in the triple-zeta basis, where each method gives its lowest. They all start from r²SCAN's orbitals, so they can miss a state that it puts higher or lacks, as where Hartree–Fock would part the two spins further, or slide into another of the same symmetry. No solution's stability was tested, so one may be a saddle point, and too high. For each free atom, up to eight within 2 eV were run in every method. A d-block atom was also run from every high-spin filling of its s and d orbitals, and of their hybrids. Under about 100 eV, Hartree–Fock then made a like search of its own for the pair, and gives the lower of its two results. MP2 and CCSD(T) weren't run on that search's states.", "correlated_methods": "CCSD(T) is unrestricted MP2 in the triple-zeta basis, plus the difference between CCSD(T) and MP2 in the double-zeta one, without its highest empty orbitals. For the pair it's the lowest over the configurations that are lowest in r²SCAN, ωB97M-V or MP2. A run with an amplitude over 0.6 has broken down, and isn't counted, for the pair or for an atom. CCSD(T) also needs the same Hartree–Fock determinant in both bases. So under 100 eV it isn't given where a jump in the difference between their MP2 correlation energies suggests otherwise, as at about 0.2% of points. MP2 and CCSD(T) correlate the outer 18 of the 122 electrons, and are given only at distances where a gap still lies between those and the rest. In MP2 tests of four heavy pairs that freeze shallow shells, that raised the repulsion by up to 4% at 20 to 110 eV, and by up to 16% at a few eV.", "formulas": "ZBL, Kr–C and Molière aren't calculations of this pair. They're the general screened Coulomb formulas that simulators of sputtering and implantation use, with the last two on Firsov's screening length, as in SDTrimSP's manual (Mutzke et al., report IPP 2019-02).", "numerical_checks": "A sample of 89 pairs was searched again, about twice as widely. Atoms with open d shells are the hardest to search, and there is one such atom in 39 of those pairs, and two in 14. Of the sample's 1845 distances, the second search was over 0.05 eV lower at 5 (at worst by 0.08 eV, for Mg–La at 2.2 Å, or 4% of its energy of 2.11 eV), and the first at 4 (at worst by 0.12 eV, for Br–Zr at 2 Å, or 7.1% of its energy of -1.67 eV). At 24 test geometries of 12 pairs, a much finer grid, exact integrals on the same density, and dropping fewer nearly dependent functions each moved r²SCAN's repulsion by at most 0.004 eV, and at most 0.7%.", "lab_check": "This sort of pair hasn't been checked against measurements, which we have only for pairs of noble gases. Pairs of noble gases missed our check against 26 curves of 14 pairs, which were fitted to the scattering of fast beams between 1954 and 1974, and mostly come from one review (Leonas, Sov. Phys. Usp. 15, 266 (1973)). At the middles of those curves, from 0.4 to 78 eV, r²SCAN's closest approach is off by a mean 5.4% (the mark was 5%, the signed mean is +3.7% and the worst 13%), CCSD(T)'s by 5.4% and the ZBL formula's by 9.7%. In its changes between pairs, of a mean 0.61 Å, r²SCAN is off by 21% (the mark was a third), with the right sign in 219 of the 222 over 0.1 Å.", "doubts": ["All the methods lack spin–orbit coupling, which is strong in Pt. In rough tests of six pairs with W, Pt, Pb or Bi (smeared r²SCAN without spin, in the double-zeta basis), it raised the repulsion by 8 to 48% at 2 to 5 eV, and moved it by up to 5% near 35 eV, and by at most 0.6% over 200 eV. So the last few eV are probably too low, and the free atom's spin needn't be the real one's.", "Some of these results are doubtful; see the notes after them."], "free_atoms_in_r²SCAN": {"Ru": {"spin": 4, "highest_filled_level_eV": -4.29}, "Pt": {"spin": 2, "highest_filled_level_eV": -5.54}}, "energies_eV": [{"distance_Å": 0.4, "r²SCAN": 7765.7, "LDA": 7744.1, "PBE0": 7760.7, "ωB97M-V": 7765.1, "Hartree–Fock": 7777.7, "MP2": 7773.6, "CCSD(T)": 7774.1, "ZBL": 8441.1, "Kr–C": 7411.5, "Molière": 8936.6}, {"distance_Å": 0.45, "r²SCAN": 5390.1, "LDA": 5373.5, "PBE0": 5386.2, "ωB97M-V": 5389.4, "Hartree–Fock": 5396.6, "ZBL": 5954.7, "Kr–C": 5165.8, "Molière": 6473.5}, {"distance_Å": 0.5, "r²SCAN": 3828.4, "LDA": 3814.9, "PBE0": 3825.6, "ωB97M-V": 3828.1, "Hartree–Fock": 3834.1, "ZBL": 4297.2, "Kr–C": 3682.1, "Molière": 4760.4}, {"distance_Å": 0.6, "r²SCAN": 2083.6, "LDA": 2073.8, "PBE0": 2082.1, "ωB97M-V": 2084.0, "Hartree–Fock": 2088.9, "ZBL": 2359.0, "Kr–C": 1972.7, "Molière": 2658.4}, {"distance_Å": 0.7, "r²SCAN": 1199.6, "LDA": 1191.7, "PBE0": 1198.6, "ωB97M-V": 1200.0, "Hartree–Fock": 1205.0, "ZBL": 1365.3, "Kr–C": 1114.5, "Molière": 1530.0}, {"distance_Å": 0.8, "r²SCAN": 699.8, "LDA": 693.7, "PBE0": 699.2, "ωB97M-V": 700.2, "Hartree–Fock": 704.2, "ZBL": 822.0, "Kr–C": 653.9, "Molière": 899.4}, {"distance_Å": 0.9, "r²SCAN": 413.5, "LDA": 408.9, "PBE0": 413.1, "ωB97M-V": 413.9, "Hartree–Fock": 417.3, "ZBL": 510.7, "Kr–C": 394.2, "Molière": 537.2}, {"distance_Å": 1.0, "r²SCAN": 248.5, "LDA": 244.7, "PBE0": 248.3, "ωB97M-V": 248.8, "Hartree–Fock": 252.0, "MP2": 249.6, "CCSD(T)": 250.1, "ZBL": 325.9, "Kr–C": 242.4, "Molière": 324.9}, {"distance_Å": 1.1, "r²SCAN": 150.9, "LDA": 147.6, "PBE0": 150.8, "ωB97M-V": 151.2, "Hartree–Fock": 154.4, "MP2": 151.4, "CCSD(T)": 152.1, "ZBL": 212.8, "Kr–C": 151.2, "Molière": 198.5}, {"distance_Å": 1.2, "r²SCAN": 91.89, "LDA": 88.76, "PBE0": 91.85, "ωB97M-V": 92.11, "Hartree–Fock": 95.7, "MP2": 91.9, "CCSD(T)": 92.83, "ZBL": 142.0, "Kr–C": 95.45, "Molière": 122.3}, {"distance_Å": 1.3, "r²SCAN": 55.84, "LDA": 52.81, "PBE0": 55.92, "ωB97M-V": 56.11, "Hartree–Fock": 60.18, "MP2": 55.41, "CCSD(T)": 56.63, "ZBL": 96.5, "Kr–C": 60.77, "Molière": 75.85}, {"distance_Å": 1.4, "r²SCAN": 33.46, "LDA": 30.49, "PBE0": 33.72, "ωB97M-V": 33.91, "Hartree–Fock": 38.62, "MP2": 32.69, "CCSD(T)": 34.03, "ZBL": 66.74, "Kr–C": 38.97, "Molière": 47.33}, {"distance_Å": 1.5, "r²SCAN": 19.24, "LDA": 16.47, "PBE0": 19.68, "ωB97M-V": 19.93, "Hartree–Fock": 24.96, "MP2": 18.45, "CCSD(T)": 20.04, "ZBL": 46.88, "Kr–C": 25.13, "Molière": 29.69}, {"distance_Å": 1.6, "r²SCAN": 10.4, "LDA": 7.743, "PBE0": 10.95, "ωB97M-V": 11.22, "Hartree–Fock": 16.39, "MP2": 9.454, "CCSD(T)": 11.14, "ZBL": 33.4, "Kr–C": 16.29, "Molière": 18.7}, {"distance_Å": 1.8, "r²SCAN": 0.883, "LDA": -1.122, "PBE0": 1.757, "ωB97M-V": 2.056, "Hartree–Fock": 6.463, "MP2": 0.325, "CCSD(T)": 1.822, "ZBL": 17.57, "Kr–C": 6.927, "Molière": 7.508}, {"distance_Å": 2.0, "r²SCAN": -2.782, "LDA": -4.483, "PBE0": -2.008, "ωB97M-V": -1.638, "Hartree–Fock": 2.105, "MP2": -2.598, "CCSD(T)": -2.103, "ZBL": 9.602, "Kr–C": 2.984, "Molière": 3.052}, {"distance_Å": 2.2, "r²SCAN": -3.774, "LDA": -5.334, "PBE0": -3.066, "ωB97M-V": -2.718, "Hartree–Fock": 0.451, "MP2": -2.91, "CCSD(T)": -3.283, "ZBL": 5.403, "Kr–C": 1.298, "Molière": 1.253}], "closest_approach": {"about": "The turning point of a head-on collision with that energy in the centre-of-mass frame, by interpolating each method's energies.", "values": [{"energy_eV": 1, "distance_Å": {"r²SCAN": 1.796, "LDA": 1.731, "PBE0": 1.828, "ωB97M-V": 1.84, "Hartree–Fock": 2.104, "MP2": 1.774, "CCSD(T)": 1.83, "ZBL": 2.827, "Kr–C": 2.263, "Molière": 2.251}, "formulas'_errors_in_%_of_r²SCAN's_distance": {"ZBL": 57.4, "Kr–C": 26.0, "Molière": 25.3}, "of_the_methods_but_Hartree–Fock": {"spread_in_%_of_r²SCAN's_distance": 6.1, "against_ZBL": "all stop the atoms closer together"}}, {"energy_eV": 3, "distance_Å": {"r²SCAN": 1.736, "LDA": 1.683, "PBE0": 1.76, "ωB97M-V": 1.768, "Hartree–Fock": 1.942, "MP2": 1.715, "CCSD(T)": 1.762, "ZBL": 2.413, "Kr–C": 1.999, "Molière": 2.004}, "formulas'_errors_in_%_of_r²SCAN's_distance": {"ZBL": 39.0, "Kr–C": 15.1, "Molière": 15.4}, "of_the_methods_but_Hartree–Fock": {"spread_in_%_of_r²SCAN's_distance": 4.9, "against_ZBL": "all stop the atoms closer together"}}, {"energy_eV": 10, "distance_Å": {"r²SCAN": 1.606, "LDA": 1.569, "PBE0": 1.614, "ωB97M-V": 1.618, "Hartree–Fock": 1.71, "MP2": 1.592, "CCSD(T)": 1.617, "ZBL": 1.986, "Kr–C": 1.714, "Molière": 1.737}, "formulas'_errors_in_%_of_r²SCAN's_distance": {"ZBL": 23.7, "Kr–C": 6.7, "Molière": 8.2}, "of_the_methods_but_Hartree–Fock": {"spread_in_%_of_r²SCAN's_distance": 3.1, "against_ZBL": "all stop the atoms closer together"}}, {"energy_eV": 30, "distance_Å": {"r²SCAN": 1.42, "LDA": 1.403, "PBE0": 1.422, "ωB97M-V": 1.424, "Hartree–Fock": 1.458, "MP2": 1.416, "CCSD(T)": 1.424, "ZBL": 1.632, "Kr–C": 1.459, "Molière": 1.498}, "formulas'_errors_in_%_of_r²SCAN's_distance": {"ZBL": 14.9, "Kr–C": 2.7, "Molière": 5.4}, "of_the_methods_but_Hartree–Fock": {"spread_in_%_of_r²SCAN's_distance": 1.5, "against_ZBL": "all stop the atoms closer together"}}, {"energy_eV": 100, "distance_Å": {"r²SCAN": 1.183, "LDA": 1.177, "PBE0": 1.183, "ωB97M-V": 1.183, "Hartree–Fock": 1.191, "MP2": 1.183, "CCSD(T)": 1.185, "ZBL": 1.291, "Kr–C": 1.19, "Molière": 1.242}, "formulas'_errors_in_%_of_r²SCAN's_distance": {"ZBL": 9.1, "Kr–C": 0.6, "Molière": 5.0}, "of_the_methods_but_Hartree–Fock": {"spread_in_%_of_r²SCAN's_distance": 0.7, "against_ZBL": "all stop the atoms closer together"}}, {"energy_eV": 300, "distance_Å": {"r²SCAN": 0.963, "LDA": 0.96, "PBE0": 0.963, "ωB97M-V": 0.963, "Hartree–Fock": 0.965, "ZBL": 1.019, "Kr–C": 0.956, "Molière": 1.016}, "formulas'_errors_in_%_of_r²SCAN's_distance": {"ZBL": 5.8, "Kr–C": -0.7, "Molière": 5.5}, "of_the_methods_but_Hartree–Fock": {"spread_in_%_of_r²SCAN's_distance": 0.3, "against_ZBL": "all stop the atoms closer together"}}, {"energy_eV": 1000, "distance_Å": {"r²SCAN": 0.734, "LDA": 0.732, "PBE0": 0.733, "ωB97M-V": 0.734, "Hartree–Fock": 0.734, "ZBL": 0.761, "Kr–C": 0.72, "Molière": 0.78}, "formulas'_errors_in_%_of_r²SCAN's_distance": {"ZBL": 3.7, "Kr–C": -1.9, "Molière": 6.3}, "of_the_methods_but_Hartree–Fock": {"spread_in_%_of_r²SCAN's_distance": 0.2, "against_ZBL": "all stop the atoms closer together"}}, {"energy_eV": 3000, "distance_Å": {"r²SCAN": 0.538, "LDA": 0.538, "PBE0": 0.538, "ωB97M-V": 0.538, "Hartree–Fock": 0.539, "ZBL": 0.559, "Kr–C": 0.532, "Molière": 0.579}, "formulas'_errors_in_%_of_r²SCAN's_distance": {"ZBL": 3.8, "Kr–C": -1.3, "Molière": 7.5}, "of_the_methods_but_Hartree–Fock": {"spread_in_%_of_r²SCAN's_distance": 0.1, "against_ZBL": "all stop the atoms closer together"}}]}, "momentum_transfer_cross_section": {"about": "The classical scattering integral of 1 − cos θ over the impact area, at that energy in the centre-of-mass frame, by our own quadrature. A calculated curve counts only where it's positive, so the pair's attraction is left out. The nuclear stopping is the energy that the moving atom loses to one at rest, integrated over the impact area, and so is that area times half its loss in a head-on collision. It's for the elements' mean masses, and leaves out electronic stopping.", "values": [{"energy_eV": 100, "area_Å²": {"r²SCAN": 4.97, "LDA": 4.9, "PBE0": 4.96, "ωB97M-V": 4.96, "Hartree–Fock": 5.04, "MP2": 4.96, "CCSD(T)": 4.98, "ZBL": 6.01, "Kr–C": 5.02, "Molière": 5.41}, "formulas'_errors_in_%_of_r²SCAN's_area": {"ZBL": 20.9, "Kr–C": 1.1, "Molière": 8.8}, "nuclear_stopping": {"Ru on Pt": {"energy_in_the_laboratory_eV": 152, "eV_Å²": {"r²SCAN": 339.0, "ZBL": 410.0}}, "Pt on Ru": {"energy_in_the_laboratory_eV": 293, "eV_Å²": {"r²SCAN": 655.0, "ZBL": 792.0}}}}, {"energy_eV": 300, "area_Å²": {"r²SCAN": 3.36, "LDA": 3.35, "PBE0": 3.36, "ωB97M-V": 3.36, "Hartree–Fock": 3.37, "ZBL": 3.81, "Kr–C": 3.32, "Molière": 3.7}, "formulas'_errors_in_%_of_r²SCAN's_area": {"ZBL": 13.3, "Kr–C": -1.2, "Molière": 10.1}, "nuclear_stopping": {"Ru on Pt": {"energy_in_the_laboratory_eV": 455, "eV_Å²": {"r²SCAN": 689.0, "ZBL": 780.0}}, "Pt on Ru": {"energy_in_the_laboratory_eV": 879, "eV_Å²": {"r²SCAN": 1330.0, "ZBL": 1510.0}}}}, {"energy_eV": 1000, "area_Å²": {"r²SCAN": 2.02, "LDA": 2.01, "PBE0": 2.02, "ωB97M-V": 2.02, "Hartree–Fock": 2.02, "ZBL": 2.18, "Kr–C": 1.95, "Molière": 2.26}, "formulas'_errors_in_%_of_r²SCAN's_area": {"ZBL": 8.3, "Kr–C": -3.3, "Molière": 12.1}, "nuclear_stopping": {"Ru on Pt": {"energy_in_the_laboratory_eV": 1518, "eV_Å²": {"r²SCAN": 1380.0, "ZBL": 1490.0}}, "Pt on Ru": {"energy_in_the_laboratory_eV": 2930, "eV_Å²": {"r²SCAN": 2660.0, "ZBL": 2880.0}}}}, {"energy_eV": 3000, "area_Å²": {"r²SCAN": 1.14, "LDA": 1.14, "PBE0": 1.14, "ωB97M-V": 1.14, "Hartree–Fock": 1.14, "ZBL": 1.22, "Kr–C": 1.1, "Molière": 1.31}, "formulas'_errors_in_%_of_r²SCAN's_area": {"ZBL": 6.9, "Kr–C": -3.4, "Molière": 14.5}, "nuclear_stopping": {"Ru on Pt": {"energy_in_the_laboratory_eV": 4554, "eV_Å²": {"r²SCAN": 2340.0, "ZBL": 2500.0}}, "Pt on Ru": {"energy_in_the_laboratory_eV": 8791, "eV_Å²": {"r²SCAN": 4510.0, "ZBL": 4830.0}}}}]}, "electronic_states": {"about": "In r²SCAN. The screening is the energy as a share of the bare nuclei's repulsion. The spin is the excess of electrons with one spin over those with the other, or 2S. Where S² is well over S(S + 1), the determinant mixes several spin states, and its spin needn't be the true ground state's. Other methods' spins are given where their lowest configuration's differs. A dipole is positive if the second atom's end is. The next configuration's energy is over the lowest's, and is given only where one that was run lies within 1 eV. It has to differ in its numbers of σ, π, δ or φ electrons, or of doubly filled orbitals.", "values": [{"distance_Å": 0.4, "screening": 0.0629, "electrons": "42 σ, 50 π, 24 δ, 6 φ", "spin": 4, "S²": 6.03, "highest_filled_level_eV": -3.82, "dipole_D": -4.62, "next_configuration_eV": 0.46, "starts_tried": 26}, {"distance_Å": 0.45, "screening": 0.0491, "electrons": "43 σ, 51 π, 24 δ, 4 φ", "spin": 2, "S²": 2.62, "highest_filled_level_eV": -4.0, "dipole_D": -0.26, "spin_in_other_methods": {"ωB97M-V": 0}, "next_configuration_eV": 0.37, "starts_tried": 19}, {"distance_Å": 0.5, "screening": 0.0387, "electrons": "43 σ, 51 π, 24 δ, 4 φ", "spin": 2, "S²": 2.02, "highest_filled_level_eV": -3.75, "dipole_D": -2.72, "next_configuration_eV": 0.19, "starts_tried": 18}, {"distance_Å": 0.6, "screening": 0.0253, "electrons": "44 σ, 50 π, 24 δ, 4 φ", "spin": 4, "S²": 6.0, "highest_filled_level_eV": -3.85, "dipole_D": 1.41, "spin_in_other_methods": {"LDA": 2}, "next_configuration_eV": 0.18, "starts_tried": 21}, {"distance_Å": 0.7, "screening": 0.017, "electrons": "44 σ, 50 π, 24 δ, 4 φ", "spin": 2, "S²": 2.36, "highest_filled_level_eV": -4.14, "dipole_D": -2.31, "spin_in_other_methods": {"Hartree–Fock": 4}, "next_configuration_eV": 0.38, "starts_tried": 25}, {"distance_Å": 0.8, "screening": 0.0113, "electrons": "44 σ, 50 π, 24 δ, 4 φ", "spin": 2, "S²": 2.07, "highest_filled_level_eV": -3.8, "dipole_D": -2.72, "spin_in_other_methods": {"Hartree–Fock": 4}, "next_configuration_eV": 0.19, "starts_tried": 21}, {"distance_Å": 0.9, "screening": 0.00753, "electrons": "44 σ, 50 π, 24 δ, 4 φ", "spin": 2, "S²": 2.05, "highest_filled_level_eV": -4.15, "dipole_D": -2.78, "spin_in_other_methods": {"Hartree–Fock": 4}, "next_configuration_eV": 0.45, "starts_tried": 18}, {"distance_Å": 1.0, "screening": 0.00503, "electrons": "44 σ, 50 π, 24 δ, 4 φ", "spin": 2, "S²": 2.04, "highest_filled_level_eV": -4.3, "dipole_D": -2.91, "next_configuration_eV": 0.15, "starts_tried": 20}, {"distance_Å": 1.1, "screening": 0.00336, "electrons": "45 σ, 49 π, 24 δ, 4 φ", "spin": 2, "S²": 2.01, "highest_filled_level_eV": -4.36, "dipole_D": -0.46, "next_configuration_eV": 0.19, "starts_tried": 19}, {"distance_Å": 1.2, "screening": 0.00223, "electrons": "45 σ, 49 π, 24 δ, 4 φ", "spin": 2, "S²": 2.01, "highest_filled_level_eV": -4.11, "dipole_D": -0.38, "next_configuration_eV": 0.55, "starts_tried": 38}, {"distance_Å": 1.3, "screening": 0.00147, "electrons": "45 σ, 49 π, 24 δ, 4 φ", "spin": 2, "S²": 2.01, "highest_filled_level_eV": -3.85, "dipole_D": -0.68, "spin_in_other_methods": {"LDA": 0}, "next_configuration_eV": 0.26, "starts_tried": 38}, {"distance_Å": 1.4, "screening": 0.000948, "electrons": "45 σ, 49 π, 24 δ, 4 φ", "spin": 2, "S²": 2.01, "highest_filled_level_eV": -3.45, "dipole_D": -0.65, "spin_in_other_methods": {"LDA": 0, "MP2": 0, "CCSD(T)": 0}, "next_configuration_eV": 0.24, "starts_tried": 40}, {"distance_Å": 1.5, "screening": 0.000584, "electrons": "45 σ, 49 π, 24 δ, 4 φ", "spin": 2, "S²": 2.01, "highest_filled_level_eV": -3.8, "dipole_D": 0.27, "next_configuration_eV": 0.64, "starts_tried": 39}, {"distance_Å": 1.6, "screening": 0.000337, "electrons": "45 σ, 49 π, 24 δ, 4 φ", "spin": 2, "S²": 2.01, "highest_filled_level_eV": -4.13, "dipole_D": 0.43, "spin_in_other_methods": {"Hartree–Fock": 4}, "next_configuration_eV": 0.24, "starts_tried": 42}, {"distance_Å": 1.8, "screening": 3.22e-05, "electrons": "45 σ, 50 π, 23 δ, 4 φ", "spin": 4, "S²": 6.02, "highest_filled_level_eV": -4.57, "dipole_D": -0.76, "spin_in_other_methods": {"LDA": 2, "ωB97M-V": 2, "MP2": 2, "CCSD(T)": 2}, "next_configuration_eV": 0.43, "starts_tried": 32}, {"distance_Å": 2.0, "screening": -0.000113, "electrons": "45 σ, 50 π, 23 δ, 4 φ", "spin": 4, "S²": 6.03, "highest_filled_level_eV": -4.51, "dipole_D": -1.71, "next_configuration_eV": 0.99, "starts_tried": 32}, {"distance_Å": 2.2, "screening": -0.000168, "electrons": "45 σ, 50 π, 23 δ, 4 φ", "spin": 4, "S²": 6.03, "highest_filled_level_eV": -4.55, "dipole_D": -2.45, "next_configuration_eV": 0.71, "starts_tried": 36}]}, "convergence_with_the_basis": [{"distance_Å": 0.5, "r²SCAN_eV": {"double_zeta": 3861.0, "triple_zeta": 3828.4, "quadruple_zeta": 3820.2}, "triple_over_quadruple_in_%": 0.2}, {"distance_Å": 1.0, "r²SCAN_eV": {"double_zeta": 252.7, "triple_zeta": 248.5, "quadruple_zeta": 246.1}, "triple_over_quadruple_in_%": 1.0}, {"distance_Å": 1.4, "r²SCAN_eV": {"double_zeta": 34.72, "triple_zeta": 33.46, "quadruple_zeta": 33.22}, "triple_over_quadruple_in_%": 0.7}, {"distance_Å": 1.8, "r²SCAN_eV": {"double_zeta": 1.028, "triple_zeta": 0.883, "quadruple_zeta": 0.867}, "triple_over_quadruple_in_%": 1.9}], "against_VASP": {"about": "How close VASP's PAW files can come. These are other runs than those above: r²SCAN without spin and with Fermi smearing of 0.3 eV, for the pair and its atoms, so that both codes treat spin and occupations alike. The values are free energies. VASP had its PBE-made files, a cubic box of 11 Å and the stated cutoff. Its error is against PySCF with all electrons, and includes those of its frozen cores, its overlapping spheres, its cutoff and its box, and that of PySCF's basis. The box's reached 3.5% in tests with Cs, at 3 eV. VASP's error is given as a percentage only where the all-electron repulsion is over 3 eV. A null is a run that didn't converge or finish, as VASP's may not where its spheres overlap far.", "values": [{"distance_Å": 1.1, "all_electrons_eV": 149.6, "VASP_eV": {"Ru and Pt at 400 eV": 41.01, "Ru_pv and Pt_pv at 400 eV": 148.0, "Ru_sv_GW and Pt_sv_GW at 900 eV": 173.4}, "error_in_%": {"Ru and Pt at 400 eV": -72.6, "Ru_pv and Pt_pv at 400 eV": -1.0, "Ru_sv_GW and Pt_sv_GW at 900 eV": 15.9}}, {"distance_Å": 1.2, "all_electrons_eV": 90.5, "VASP_eV": {"Ru and Pt at 400 eV": 25.03, "Ru_pv and Pt_pv at 400 eV": 91.32, "Ru_sv_GW and Pt_sv_GW at 900 eV": 104.2}, "error_in_%": {"Ru and Pt at 400 eV": -72.3, "Ru_pv and Pt_pv at 400 eV": 0.9, "Ru_sv_GW and Pt_sv_GW at 900 eV": 15.1}}, {"distance_Å": 1.3, "all_electrons_eV": 54.31, "VASP_eV": {"Ru and Pt at 400 eV": 15.74, "Ru_pv and Pt_pv at 400 eV": 55.61, "Ru_sv_GW and Pt_sv_GW at 900 eV": 61.27}, "error_in_%": {"Ru and Pt at 400 eV": -71.0, "Ru_pv and Pt_pv at 400 eV": 2.4, "Ru_sv_GW and Pt_sv_GW at 900 eV": 12.8}}, {"distance_Å": 1.4, "all_electrons_eV": 31.87, "VASP_eV": {"Ru and Pt at 400 eV": 10.0, "Ru_pv and Pt_pv at 400 eV": 33.1, "Ru_sv_GW and Pt_sv_GW at 900 eV": 34.97}, "error_in_%": {"Ru and Pt at 400 eV": -68.6, "Ru_pv and Pt_pv at 400 eV": 3.8, "Ru_sv_GW and Pt_sv_GW at 900 eV": 9.7}}, {"distance_Å": 1.5, "all_electrons_eV": 17.79, "VASP_eV": {"Ru and Pt at 400 eV": 6.083, "Ru_pv and Pt_pv at 400 eV": 18.86, "Ru_sv_GW and Pt_sv_GW at 900 eV": 19.01}, "error_in_%": {"Ru and Pt at 400 eV": -65.8, "Ru_pv and Pt_pv at 400 eV": 6.0, "Ru_sv_GW and Pt_sv_GW at 900 eV": 6.9}}, {"distance_Å": 1.6, "all_electrons_eV": 8.921, "VASP_eV": {"Ru and Pt at 400 eV": 3.112, "Ru_pv and Pt_pv at 400 eV": 9.776, "Ru_sv_GW and Pt_sv_GW at 900 eV": 9.396}, "error_in_%": {"Ru and Pt at 400 eV": -65.1, "Ru_pv and Pt_pv at 400 eV": 9.6, "Ru_sv_GW and Pt_sv_GW at 900 eV": 5.3}}, {"distance_Å": 1.8, "all_electrons_eV": -0.126, "VASP_eV": {"Ru and Pt at 400 eV": -1.262, "Ru_pv and Pt_pv at 400 eV": 0.224, "Ru_sv_GW and Pt_sv_GW at 900 eV": -0.023}}, {"distance_Å": 2.0, "all_electrons_eV": -3.425, "VASP_eV": {"Ru and Pt at 400 eV": -3.62, "Ru_pv and Pt_pv at 400 eV": -3.336, "Ru_sv_GW and Pt_sv_GW at 900 eV": -3.39}}, {"distance_Å": 2.2, "all_electrons_eV": -4.234, "VASP_eV": {"Ru and Pt at 400 eV": -4.258, "Ru_pv and Pt_pv at 400 eV": -4.215, "Ru_sv_GW and Pt_sv_GW at 900 eV": -4.213}}, {"distance_Å": 2.4, "all_electrons_eV": -4.013, "VASP_eV": {"Ru and Pt at 400 eV": -4.014, "Ru_pv and Pt_pv at 400 eV": -4.007, "Ru_sv_GW and Pt_sv_GW at 900 eV": -3.994}}]}, "notes_on_the_results": {"doubts": ["At 2.2 Å a coupled-cluster amplitude is over 0.25, so one determinant describes the pair poorly, and MP2 and CCSD(T) are less sure there.", "At 1.6 Å MP2 is over 1.5 eV and over 10% from CCSD(T), so its second order isn't enough there."]}, "run_times": ["a free atom's levels in PySCF, in r²SCAN and then Hartree–Fock, to choose its frozen core, 2 runs (1 atoms): 10 to 31 s each on 16 vCPUs (AMD EPYC).", "all-electron runs of a free atom in PySCF: a search of its configurations in r²SCAN, and then LDA, PBE0, ωB97M-V, Hartree–Fock, MP2 and CCSD(T), 2 runs (1 atoms): 133 to 421 s each on 16 vCPUs (AMD EPYC).", "all-electron runs of the pair at each distance in PySCF: a search of its configurations in r²SCAN, and then LDA, PBE0, ωB97M-V, Hartree–Fock, MP2 and CCSD(T) (2 atoms): 17,022 s on 32 vCPUs (AMD EPYC).", "a search of the pair's configurations, in all-electron Hartree–Fock in PySCF (2 atoms): 5,047 s on 32 vCPUs (AMD EPYC).", "all-electron runs of a free atom in PySCF, from each high-spin filling of its s and d orbitals: r²SCAN, LDA, PBE0, ωB97M-V, Hartree–Fock, MP2 and CCSD(T), 2 runs (1 atoms): 337 to 360 s each on 16 vCPUs (AMD EPYC, Intel Xeon).", "all-electron r²SCAN single points without spin in PySCF, of the pair and its atoms (2 atoms): 332 s on 16 vCPUs (AMD EPYC)."]}